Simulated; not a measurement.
{"formula": "La3Co2", "space_group": "R-3c", "property": "relaxed structure and formation energy", "method": {"name": "r²SCAN", "program": "dft", "known_error": "On alloys and other crystals with few anions or none in our tests, it missed measured formation enthalpies by 0.05 eV per atom and volumes by 1.5% on average. Its competing phases and elements may have used any of our builds. Put on one zero, their energies agreed within 0.13 meV per atom in nine of ten, but about one magnetic run in fifty ended in another state."}, "notes": ["A learned potential took the relaxation's first steps, and DFT finished it. No distortion of lower symmetry was looked for, except any that an order of spins or orbitals brings, so the crystal may be unstable against one.", "The hull is built from a list of measured and predicted phases of these elements, in the same method. Most of those were relaxed by a learned potential and then loosely by DFT, which in a few left the potential's cell as it was.", "In our tests the cohesive energies of 22 transition metals missed by 0.4 eV per atom on average, and a compound carries its elements' errors in proportion.", "The states at the Fermi level are averaged over about 0.1 eV.", "The formation energy is relative to double hcp La and ferromagnetic fcc Co (lower in r²SCAN than its usual form).", "r²SCAN puts the magnetic metals Cr, Fe and Co too low in energy beside many of their compounds, so one that has been made can seem unstable, most of all where that element is among its competing phases. In our tests, the formation energies of CoSb, Co₂P, Zr₂Co, HfCo₂, FeGe, FeSi and Cr₃Si lay about 0.1 to 0.2 eV per atom above measured ones, but those of Pt's alloys with Cr or Fe (CrPt₃, FePt, FePt₃ and Fe₃Pt) lay about as far below."], "values": {"formation_energy_eV_per_atom": 0.09, "energy_above_hull_meV_per_atom": 153, "cohesive_energy_eV_per_atom": 4.16, "band_gap_eV": 0.0, "states_at_fermi_level_per_eV_per_atom": 0.58, "unenhanced_sommerfeld_coefficient_mJ_per_K2_per_mol_of_atoms": 1.37, "density_g_per_cm3": 6.63, "volume_Å3_per_atom": 26.77, "magnetic_order": "none", "dimensions_of_bonding": 3, "is_polar": false, "nearest_neighbours_Å": {"La–Co": 2.7}, "neighbours": {"La": "4 Co (2 at 2.70 and 2 at 2.94 Å) and 12 La at 3.93 to 4.04 Å", "Co": "6 La (3 at 2.70 and 3 at 2.94 Å) and 1 Co at 2.77 Å"}, "lowest_mixture_of_other_formulas": [{"formula": "LaCo", "space_group": "P6_3/mmc", "share_of_atoms": 0.667, "formation_energy_eV_per_atom": -0.07, "structure_is_from": "our own calculations"}, {"formula": "La4Co", "space_group": "I4_1/amd", "share_of_atoms": 0.333, "formation_energy_eV_per_atom": -0.05, "structure_is_from": "Alexandria"}], "energy_above_that_mixture_meV_per_atom": 153}, "structure": {"cell": {"a": 6.981, "c": 19.029}, "sites": [["La", "18e", 0.3321, 0, 0.25], ["Co", "12c", 0, 0, 0.1771]], "relaxed_in": "r²SCAN", "before_relaxation": {"source": "a calculated one from the Open Quantum Materials Database", "space_group": "R-3c", "cell": {"a": 6.916, "c": 19.043}, "sites": [["La", "18e", 0.3413, 0, 0.25], ["Co", "12c", 0, 0, 0.175]]}}, "notes_on_the_results": {"notes": ["Another structure of this formula, one built by analogy in space group Pnnm, lies 43 meV per atom below the crystal. That structure has a formation energy of 0.047 eV per atom and 26.9 Å³ per atom, and is listed with 20 atoms in its primitive cell. On its own mesh of k-points, that structure's gap is zero in r²SCAN.", "No lower state came from starting with parallel or opposed spins."]}, "run_times": {"relaxation_and_ground_state": ["The learned potential PET-OMat, first guess at the structure, which DFT may not use (10 atoms): 8 s on 4 vCPUs (AMD EPYC).", "r²SCAN single point, 8 runs (10 atoms): from 13 s (200 k-points, light settings) to 89 s (200 k-points, spin-polarised, light settings) on 4 vCPUs, summing to 6.4 min.", "r²SCAN single point, 3 runs (spin-polarised, light settings): from 14 s (10 atoms, 200 k-points) to 19 s (20 atoms, 100 k-points) on 16 vCPUs (AMD EPYC), summing to 52 s.", "r²SCAN relaxation (10 atoms, 162 k-points, 6 steps): 12 s on 16 vCPUs (AMD EPYC).", "r²SCAN single point with band energies (10 atoms, 200 k-points, bands at 94 k-points): 15 s on 16 vCPUs (AMD EPYC).", "Together these used 47 vCPU-minutes."]}}